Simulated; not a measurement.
{"formula": "FeCo7Rh2", "space_group": "P-1", "property": "orbital make-up of the electronic states", "method": {"name": "r²SCAN, with Löwdin's projections of the states", "program": "our DFT code", "known_error": "In our tests on 61 crystals, our DFT code and VASP agreed within 0.05 eV on a centre and 1 point on a share nine times in ten, but another choice of orbitals often changes a share by 10 to 60% of itself, and typically moves a centre by 0.1 eV, or by 0.3 for an early metal's d and 0.7 for a metal's p."}, "notes": ["Our DFT code projects the states on free atoms' orbitals, made orthogonal by Löwdin's method, and our own script averages over energy, so counts and shares are approximate.", "A shell's centre is the mean energy of the middle 80% of its filled states, over all its element's atoms, and its marks are the means around their 10% and 90% points. Its count includes its share of the bonds, so a formally empty shell has one too.", "Energies are from the Fermi level, and states are counted down to −12 eV. A shell may have gaps between its marks, so its centre is a mean and needn't be a level. Weight in a distant band can pull a mark far out, and the centre too.", "Densities of states are of both spins, and are converged to about 5%, except beside narrow peaks and in dips. Those at the Fermi level are averaged over about 0.1 eV, so beside a steep edge they take in its tail.", "The rest of the states lies in shells that aren't named, such as most elements' outer s, or in no orbital, as between the atoms. Most metals' empty p shells aren't projected on, so their neighbours' counts and shares take in part of that weight.", "The remaining notes are on the crystal's structure and ground state.", "r²SCAN puts the magnetic metals Cr, Fe and Co too low in energy beside many of their compounds, so one that has been made can seem unstable, most of all where that element is among its competing phases.", "r²SCAN can give a metal moments that are too large, or that the real one lacks, and can choose the wrong order."], "caution": "The crystal's structure or ground state is in some doubt; see the notes after the results.", "values": {"filled_shells": {"Fe 3d": {"electrons_per_atom": 6.6, "centre_eV": -3.15, "lower_mark_eV": -5.2, "upper_mark_eV": -1.0}, "Co 3d": {"electrons_per_atom": 7.7, "centre_eV": -2.86, "lower_mark_eV": -5.0, "upper_mark_eV": -0.9}, "Rh 4d": {"electrons_per_atom": 8.4, "centre_eV": -3.32, "lower_mark_eV": -5.6, "upper_mark_eV": -1.0}}, "states_at_the_fermi_level_per_eV_per_atom": 0.72, "mean_states_per_eV_per_atom_in_ranges_from_the_fermi_level": {"−1.5 to 0 eV": 1.13, "−0.3 to 0 eV": 0.72, "0 to 0.3 eV": 0.8, "0 to 1.5 eV": 1.08}, "shares_at_the_fermi_level_percent": {"Co 3d": 65, "Rh 4d": 16, "Fe 3d": 6, "the rest": 13}, "states_at_the_fermi_level_per_eV_per_atom_of_its_element": {"Fe 3d": 0.46, "Co 3d": 0.67, "Rh 4d": 0.56}}, "structure": {"cell": {"a": 4.409, "b": 4.42, "c": 6.766, "alpha": 102.51, "beta": 109, "gamma": 99.59}, "sites": [["Fe", "1a", 0, 0, 0], ["Co", "1g", 0, 0.5, 0.5], ["Co", "2i", 0.1999, 0.5943, 0.2011], ["Co", "2i", 0.3969, 0.6944, 0.8987], ["Co", "2i", 0.4039, 0.2082, 0.4015], ["Rh", "2i", 0.2085, 0.102, 0.7044]], "relaxed_in": "r²SCAN", "starting_structure": "a calculated one from the Alexandria database"}, "ground_state": {"method": "r²SCAN", "program": "our DFT code", "energy_above_hull_meV_per_atom": 60, "magnetic_order": "ferromagnetic"}, "notes_on_the_results": {"notes": ["Within 1.5 eV of the Fermi level the density of states, per eV and atom and averaged over about 0.1 eV, is highest (1.75) at −1.35 eV. Within 1.5 eV of the Fermi level it is lowest (0.64) at −0.40 eV.", "The remaining notes are on the crystal's structure and ground state.", "The ground state leaves out spin–orbit coupling, which is strong on Rh, and can change or remove the moments, and with them the order and any gap."]}, "run_times": {"this_property": ["Our DFT code, r²SCAN single point with density of states (10 atoms, 486 k-points, 2,816-point k-mesh for the density of states, spin-polarised): 3.9 min on 16 vCPUs (AMD EPYC)."]}}